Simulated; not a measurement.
{"series": "Wet etching of SiF₃–OSi(OH)₃, with 2 further water molecules", "what_changes": "the etchant", "about": "These values are gathered from the members' own records, and the series may have further members that aren't given here. A pair of members is compared in the methods that have both. The methods disagree on it if two put it in opposite orders, each by more than any stated margin, and it's otherwise too close to tell if one is within that margin. Signs are counted likewise. A percentage is null where the mean size is within the margin. Agreement between methods doesn't show that they're right.", "quantities": [{"quantity": "the free-energy barrier at 25 °C, in kJ/mol, as the largest rise from the separate reactants, their complex or an intermediate", "methods_and_checks": ["Each cluster is a free molecule, whose name gives the bond that breaks after a dash, or as atoms 1 and 2 of its SMILES, and one step's rate isn't a film's etch rate. The functionals' values are def2-TZVPD single points by PySCF 2.15.1, in SMD water unless another continuum is named, on B3LYP-D4's structures, which a learned potential proposed, and with B3LYP-D4's vibrations. Any CCSD(T) is Psi4 1.11's DLPNO, with MP2's correction to the basis limit and ωB97M-V's solvation. The separate reactants are the cluster alone, and the etchant with its waters, each at 1 mol/L but for water, which is pure. Every method's barrier is along the path whose top is the lowest found by ωB97M-V, though it may start from a minimum beside that path, and every method's highest free energy is on that same path, which needn't be the lowest by the other methods. These calculations missed their check against measurements. ωB97M-V's barriers are 13 kJ/mol (17%) off on average for molecules in water, and order 49 of 53 clearly different pairs rightly, but its differences are about as far off as the measured ones are large. Against films' etch rates it's 27 kJ/mol (30%) off for Si, Ge and their compounds, and 44 (54%) too low for metals' oxides. It orders only 24 of 35 clear pairs of films rightly, and wrongly makes nitride faster than silica in dilute HF, and Ge slower than Si in H₂O₂.", {"for": ["OH⁻", "H₃O⁺ (hydrolysis)"], "about": "Water's own path also runs in such a bath, so a barrier above water's doesn't mean that this etchant slows the step."}, {"for": ["H₃O⁺ (hydrolysis)"], "about": "H₃O⁺ has to stay beside the bond, and one of its own few waters attacks, so its barrier is probably higher than in a bath. "}], "members": [{"member": "water", "note": "Associative.", "ωB97M-V": 34.4, "PBE0-D3(BJ)": 34.6, "r²SCAN-D4": 28.9, "LC-ωPBE-D3(BJ)": 38.3, "CCSD(T)": 44.4, "ωB97M-V in C-PCM": 36.1}, {"member": "OH⁻", "note": "Associative.", "ωB97M-V": 73.8, "PBE0-D3(BJ)": 73.7, "r²SCAN-D4": 64.4, "LC-ωPBE-D3(BJ)": 69.6, "CCSD(T)": 86.6, "ωB97M-V in C-PCM": 76.0}, {"member": "H₃O⁺ (hydrolysis)", "note": "Associative.", "PBE0-D3(BJ)": 78.8, "r²SCAN-D4": 69.1, "LC-ωPBE-D3(BJ)": 74.9, "ωB97M-V in C-PCM": 76.2}, {"member": "HF", "note": "Associative.", "ωB97M-V": 38.4, "PBE0-D3(BJ)": 46.9, "r²SCAN-D4": 38.1, "LC-ωPBE-D3(BJ)": 43.9, "CCSD(T)": 51.7, "ωB97M-V in C-PCM": 55.9}, {"member": "F⁻", "note": "Associative.", "ωB97M-V": 46.2, "PBE0-D3(BJ)": 48.8, "r²SCAN-D4": 38.4, "LC-ωPBE-D3(BJ)": 43.1, "CCSD(T)": 59.6, "ωB97M-V in C-PCM": 48.7}, {"member": "HF₂⁻", "note": "Associative. Its record lists a doubt.", "ωB97M-V": 25.7, "PBE0-D3(BJ)": 34.4, "r²SCAN-D4": 26.4, "LC-ωPBE-D3(BJ)": 31.6, "ωB97M-V in C-PCM": 34.1}, {"member": "H₃PO₄", "note": "Associative. Its record lists a doubt.", "ωB97M-V": 51.0, "PBE0-D3(BJ)": 52.9, "r²SCAN-D4": 43.3, "LC-ωPBE-D3(BJ)": 47.2, "ωB97M-V in C-PCM": 57.5}]}, {"quantity": "the path's highest free energy above the separate reactants at 25 °C, in kJ/mol", "methods_and_checks": ["Each cluster is a free molecule, whose name gives the bond that breaks after a dash, or as atoms 1 and 2 of its SMILES, and one step's rate isn't a film's etch rate. The functionals' values are def2-TZVPD single points by PySCF 2.15.1, in SMD water unless another continuum is named, on B3LYP-D4's structures, which a learned potential proposed, and with B3LYP-D4's vibrations. Any CCSD(T) is Psi4 1.11's DLPNO, with MP2's correction to the basis limit and ωB97M-V's solvation. The separate reactants are the cluster alone, and the etchant with its waters, each at 1 mol/L but for water, which is pure. Every method's barrier is along the path whose top is the lowest found by ωB97M-V, though it may start from a minimum beside that path, and every method's highest free energy is on that same path, which needn't be the lowest by the other methods. These calculations missed their check against measurements. ωB97M-V's barriers are 13 kJ/mol (17%) off on average for molecules in water, and order 49 of 53 clearly different pairs rightly, but its differences are about as far off as the measured ones are large. Against films' etch rates it's 27 kJ/mol (30%) off for Si, Ge and their compounds, and 44 (54%) too low for metals' oxides. It orders only 24 of 35 clear pairs of films rightly, and wrongly makes nitride faster than silica in dilute HF, and Ge slower than Si in H₂O₂.", {"for": ["OH⁻", "H₃O⁺ (hydrolysis)"], "about": "Water's own path also runs in such a bath, so a barrier above water's doesn't mean that this etchant slows the step."}, {"for": ["H₃O⁺ (hydrolysis)"], "about": "H₃O⁺ has to stay beside the bond, and one of its own few waters attacks, so its barrier is probably higher than in a bath. "}], "members": [{"member": "water", "ωB97M-V": 34.4, "PBE0-D3(BJ)": 34.6, "r²SCAN-D4": 27.8, "LC-ωPBE-D3(BJ)": 38.3, "CCSD(T)": 44.4, "ωB97M-V in C-PCM": 36.1}, {"member": "OH⁻", "ωB97M-V": -23.0, "PBE0-D3(BJ)": -19.5, "r²SCAN-D4": -25.9, "LC-ωPBE-D3(BJ)": -16.5, "CCSD(T)": -7.6, "ωB97M-V in C-PCM": -30.1}, {"member": "H₃O⁺ (hydrolysis)", "PBE0-D3(BJ)": 78.8, "r²SCAN-D4": 69.1, "LC-ωPBE-D3(BJ)": 74.9, "ωB97M-V in C-PCM": 76.2}, {"member": "HF", "ωB97M-V": 38.4, "PBE0-D3(BJ)": 46.9, "r²SCAN-D4": 32.7, "LC-ωPBE-D3(BJ)": 43.9, "CCSD(T)": 51.7, "ωB97M-V in C-PCM": 55.9}, {"member": "F⁻", "ωB97M-V": 3.2, "PBE0-D3(BJ)": 1.7, "r²SCAN-D4": -6.6, "LC-ωPBE-D3(BJ)": 8.8, "CCSD(T)": 9.6, "ωB97M-V in C-PCM": -0.4}, {"member": "HF₂⁻", "ωB97M-V": 18.1, "PBE0-D3(BJ)": 18.2, "r²SCAN-D4": 8.1, "LC-ωPBE-D3(BJ)": 25.2, "ωB97M-V in C-PCM": 16.2}, {"member": "H₃PO₄", "ωB97M-V": 51.0, "PBE0-D3(BJ)": 52.9, "r²SCAN-D4": 40.9, "LC-ωPBE-D3(BJ)": 47.2, "ωB97M-V in C-PCM": 57.5}]}, {"quantity": "the free energy of the whole reaction with the neutral reagent, between separate molecules with no explicit water at 25 °C, in kJ/mol", "methods_and_checks": ["Each cluster is a free molecule, whose name gives the bond that breaks after a dash, or as atoms 1 and 2 of its SMILES, and one step's rate isn't a film's etch rate. The functionals' values are def2-TZVPD single points by PySCF 2.15.1, in SMD water unless another continuum is named, on B3LYP-D4's structures, which a learned potential proposed, and with B3LYP-D4's vibrations. Any CCSD(T) is Psi4 1.11's DLPNO, with MP2's correction to the basis limit and ωB97M-V's solvation. The separate reactants are the cluster alone, and the etchant with its waters, each at 1 mol/L but for water, which is pure.", "Against eight measured equilibria, ωB97M-V's net reactions are 28 kJ/mol (109%) too favourable for the four in which HF replaces a borate's OH, and 6 (47%) off on average for the rest.", {"for": ["HF"], "about": "Against the NBS tables (Wagman et al., J. Phys. Chem. Ref. Data 11, Suppl. 2, 1982), ωB97M-V in SMD hydrates a lone HF 14 kJ/mol (43%) too weakly, and a water 4 kJ/mol (16%) too strongly, which by itself makes the side with HF too high."}], "members": [{"member": "water", "ωB97M-V": -0.7, "PBE0-D3(BJ)": -0.2, "r²SCAN-D4": -0.9, "LC-ωPBE-D3(BJ)": 1.0, "CCSD(T)": 1.4, "ωB97M-V in C-PCM": 0.6}, {"member": "HF", "ωB97M-V": -12.5, "PBE0-D3(BJ)": -11.0, "r²SCAN-D4": -15.7, "LC-ωPBE-D3(BJ)": -8.5, "CCSD(T)": -12.9, "ωB97M-V in C-PCM": -8.7}, {"member": "H₃PO₄", "ωB97M-V": 23.7, "PBE0-D3(BJ)": 23.8, "r²SCAN-D4": 23.9, "LC-ωPBE-D3(BJ)": 24.0, "CCSD(T)": 24.0, "ωB97M-V in C-PCM": 25.8}], "agreement": {"margin": 4.0, "all methods": {"on_each_member's_sign": {"agree": 2, "disagree": 0, "too_close_to_tell": 1}, "on_each_pair's_order": {"agree": 3, "disagree": 0}}, "PBE0-D3(BJ) against ωB97M-V": {"on_each_member's_sign": {"agree": 2, "disagree": 0, "too_close_to_tell": 1}, "on_each_pair's_order": {"agree": 3, "disagree": 0}, "mean_difference": 0.7, "mean_absolute_difference_as_percent_of_the_mean_size": 5.7, "mean_absolute_difference_in_changes_between_members_as_percent_of_their_mean_size": 3.9}, "r²SCAN-D4 against ωB97M-V": {"on_each_member's_sign": {"agree": 2, "disagree": 0, "too_close_to_tell": 1}, "on_each_pair's_order": {"agree": 3, "disagree": 0}, "mean_difference": -1.07, "mean_absolute_difference_as_percent_of_the_mean_size": 9.8, "mean_absolute_difference_in_changes_between_members_as_percent_of_their_mean_size": 9.4}, "LC-ωPBE-D3(BJ) against ωB97M-V": {"on_each_member's_sign": {"agree": 2, "disagree": 0, "too_close_to_tell": 1}, "on_each_pair's_order": {"agree": 3, "disagree": 0}, "mean_difference": 2.0, "mean_absolute_difference_as_percent_of_the_mean_size": 16.3, "mean_absolute_difference_in_changes_between_members_as_percent_of_their_mean_size": 10.2}, "CCSD(T) against ωB97M-V": {"on_each_member's_sign": {"agree": 2, "disagree": 0, "too_close_to_tell": 1}, "on_each_pair's_order": {"agree": 3, "disagree": 0}, "mean_difference": 0.667, "mean_absolute_difference_as_percent_of_the_mean_size": 7.6, "mean_absolute_difference_in_changes_between_members_as_percent_of_their_mean_size": 6.9}, "ωB97M-V in C-PCM against ωB97M-V": {"on_each_member's_sign": {"agree": 2, "disagree": 0, "too_close_to_tell": 1}, "on_each_pair's_order": {"agree": 3, "disagree": 0}, "mean_difference": 2.4, "mean_absolute_difference_as_percent_of_the_mean_size": 19.5, "mean_absolute_difference_in_changes_between_members_as_percent_of_their_mean_size": 6.9}}}]}